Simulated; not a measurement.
{"formula": "Ca2NiIrN2", "space_group": "Pmmm", "property": "plasma frequency and Fermi velocity", "method": {"name": "r²SCAN", "program": "The DFT code and BoltzTraP2 26.3.1", "known_error": "In our tests on 28 metals, its plasma frequencies missed the measured ones by 13% in the median and were mostly too high, most of all in the magnets Fe and FeSn, at 1.7 and 2.6 times the measured."}, "notes": ["BoltzTraP2 interpolated the bands from 510 irreducible k-points. The sums over the Fermi surface are at 300 K, without spin–orbit coupling. The plasma frequency is Drude's, unscreened. All electrons are taken to have one mean free path λ, which isn't calculated. Correlations that make electrons heavier are left out.", "These are the figures of the magnetic order that is given, and can change much with that order."], "caution": "The crystal's structure or ground state is in some doubt; see the notes after the results.", "structure": {"cell": {"a": 3.523, "b": 3.712, "c": 7.156}, "sites": [["Ca", "2q", 0, 0, 0.244], ["Ni", "1f", 0.5, 0.5, 0], ["Ir", "1h", 0.5, 0.5, 0.5], ["N", "1d", 0.5, 0, 0.5], ["N", "1e", 0, 0.5, 0]], "relaxed_in": "r²SCAN", "starting_structure": "a calculated one from the Open Quantum Materials Database"}, "values": {"plasma_frequency_eV": 4.96, "rms_fermi_velocity_1e5_m_per_s": 6.21, "resistivity_times_mean_free_path_1e-16_ohm_m2": 13.3, "lowest_plasma_frequency_eV": 0.94, "highest_plasma_frequency_eV": 6.74, "resistivity_times_mean_free_path_along_best_axis_1e-16_ohm_m2": 8.96, "resistivity_times_mean_free_path_along_worst_axis_1e-16_ohm_m2": 281}, "ground_state": {"method": "r²SCAN", "program": "dft", "energy_above_hull_meV_per_atom": 28, "magnetic_order": "antiferromagnetic", "kind_of_order_is_decided_in_this_method": false}, "notes_on_the_results": {"notes": ["The plasma frequency is 6.74 eV along b, 5.25 along a and 0.94 along c, with a root mean square of 4.96. On their own k-mesh, these sums have 0.38 states per eV and atom at the Fermi level.", "The resistivity times λ is 8.96 × 10⁻¹⁶ Ω m² along a, 9.09 along b and 281 along c, with a harmonic mean of 13.3.", "The remaining notes are on the crystal's structure and ground state.", "The crystal lies 28 meV per atom above another structure of this formula, one from our own calculations in space group P4_2/mnm.", "The magnetic order is undecided, since the lowest states are too close to rank with confidence. Only some starts reach its moments, and DFT often gives such a metal moments that the real one lacks, so this one's may not be real."]}, "run_times": {"this_property": ["r²SCAN single point with band energies, 5 runs (12 atoms, 448 k-points, spin-polarised): from 22 s (bands at 210 k-points) to 38 s (bands at 320 k-points) on 16 vCPUs (AMD EPYC), summing to 2.4 min.", "BoltzTraP2, band interpolation and Boltzmann transport, 3 runs (12 atoms, 20 bands): from 10 s (210 irreducible k-points) to 11 s (96 irreducible k-points) on 4 vCPUs (Intel Xeon), summing to 31 s.", "Together these used 41 vCPU-minutes."]}}